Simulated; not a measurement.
{"formula": "VPt6Al", "space_group": "P4/mmm", "property": "magnetic ground state among collinear orders", "method": {"name": "r²SCAN", "program": "dft", "known_error": "On metals of V to Ni other than oxides and halides in our tests, it told rightly whether a magnet has a net moment or is an antiferromagnet in 82 of 96, made strong magnets' net moments 14% too large on average, and gave moments to 13 of 22 that have no magnetic order. Its competing phases and elements may have used any of our builds. Put on one zero, their energies agreed within 0.13 meV per atom in nine of ten, but about one magnetic run in fifty ended in another state."}, "notes": ["The moments are spins alone, and a site's is that within a sphere whose radius is about 0.4 of its atom's shortest bond.", "A label such as Pt1 counts that element's sites, in the structure's order.", "The values with spin–orbit coupling rest on a further run, with no atom moved and the spins started along c. All the others leave it out.", "Plain r²SCAN's moments in the antiferromagnetic metals that we tested were about right where the measured ones are large, but 1 to 2 μB too high where those are about 2 μB or less. Plain r²SCAN also gives moments, small or large, to many metals that have no magnetic order."], "caution": "Some of these results are doubtful; see the notes after them.", "structure": {"cell": {"a": 3.891, "c": 7.789}, "sites": [["V", "1a", 0, 0, 0], ["Pt", "1c", 0.5, 0.5, 0], ["Pt", "1d", 0.5, 0.5, 0.5], ["Pt", "4i", 0, 0.5, 0.2476], ["Al", "1b", 0, 0, 0.5]], "relaxed_in": "r²SCAN", "starting_structure": "a calculated one from the Alexandria database"}, "values": {"magnetic_order": "antiferromagnetic", "kind_of_order_is_decided_in_this_method": true, "net_moment_μB_per_formula_unit": 0.0, "site_moments_μB": {"V": [1.39, -1.39], "Pt1": [0.05, -0.05]}, "with_spin_orbit": {"sizes_of_spin_moments_μB": {"V": 1.38}}, "without_it_on_the_same_k_points": {"sizes_of_spin_moments_μB": {"V": 1.43}}, "list_of_orders": [{"order": "the ground state's order (spins opposed in none of the V–V pairs at 3.89 Å and all at 7.80 Å)", "energy_meV_per_magnetic_atom": -5.0}, {"order": "spins opposed in none of the V–V pairs at 3.89 Å and half at 7.80 Å", "energy_meV_per_magnetic_atom": -2.6}, {"order": "parallel spins", "energy_meV_per_magnetic_atom": 0}, {"order": "spins opposed in all of the V–V pairs at 3.89 Å and all at 7.80 Å", "energy_meV_per_magnetic_atom": 47}]}, "ground_state": {"method": "r²SCAN", "program": "dft", "energy_above_hull_meV_per_atom": 0}, "notes_on_the_results": {"notes": ["By their coarse meshes of k-points, the list's energies can be several meV off.", "Spins are parallel out to 5.50 Å, and opposed in 1/3 of the V–V pairs at 7.78 Å and in half at 8.70 Å. The spins form alternating (001) layers, 7.8 Å apart.", "This is the lowest state found from nine collinear starts. The list's distances and energies, per V, are from rougher runs with fewer k-points, on the structure relaxed from parallel spins. With the two compared states relaxed and with the full k-points, this state lies 5.1 meV per V below parallel spins. The list leaves out further states, from +48 up."]}}